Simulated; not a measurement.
{"formula": "Y2RhIrSi2", "space_group": "Pmc2_1", "property": "relaxed structure and formation energy", "method": {"name": "r²SCAN", "program": "dft", "known_error": "On alloys and other crystals with few anions or none in our tests, it missed measured formation enthalpies by 0.05 eV per atom and volumes by 1.5% on average. Its competing phases and elements may have used any of our builds. Put on one zero, their energies agreed within 0.13 meV per atom in nine of ten, but about one magnetic run in fifty ended in another state."}, "notes": ["A learned potential took the relaxation's first steps, and DFT finished it. No distortion of lower symmetry was looked for, except any that an order of spins or orbitals brings, so the crystal may be unstable against one.", "The values with spin–orbit coupling rest on a further run, with no atom moved. All the others leave it out.", "The hull is built from a list of measured and predicted phases of these elements, in the same method. Most of those were relaxed by a learned potential and then loosely by DFT, which in a few left the potential's cell as it was.", "In our tests the cohesive energies of 22 transition metals missed by 0.4 eV per atom on average, and a compound carries its elements' errors in proportion.", "The states at the Fermi level are averaged over about 0.1 eV.", "A label such as Y1 counts that element's sites, in the structure's order.", "The formation energy is relative to hcp Y (ferromagnetic in r²SCAN, unlike the real metal; the moments lower that metal by about 40 meV per Y atom), fcc Rh, fcc Ir and diamond Si.", "Our list of phases has no other structure of this formula, so none was compared."], "structure": {"cell": {"a": 4.231, "b": 7.406, "c": 6.875}, "sites": [["Y", "2a", 0, 0.0614, 0.0002], ["Y", "2b", 0.5, 0.4396, 0], ["Rh", "2a", 0, 0.3169, 0.3477], ["Ir", "2b", 0.5, 0.1828, 0.6552], ["Si", "2a", 0, 0.353, 0.7011], ["Si", "2b", 0.5, 0.1412, 0.2992]], "relaxed_in": "r²SCAN", "before_relaxation": {"source": "a guess, made by putting other elements into another crystal's structure, and relaxing or resizing it with learned potentials", "space_group": "Pmc2_1", "cell": {"a": 4.203, "b": 7.477, "c": 6.881}, "sites": [["Y", "2a", 0, 0.062, 0], ["Y", "2b", 0.5, 0.4388, 0.0056], ["Rh", "2a", 0, 0.3127, 0.3452], ["Ir", "2b", 0.5, 0.1852, 0.6526], ["Si", "2a", 0, 0.3516, 0.7036], ["Si", "2b", 0.5, 0.1371, 0.298]]}}, "values": {"formation_energy_eV_per_atom": -1.131, "energy_above_hull_meV_per_atom": 0, "cohesive_energy_eV_per_atom": 6.15, "band_gap_eV": 0.0, "states_at_fermi_level_per_eV_per_atom": 0.36, "unenhanced_sommerfeld_coefficient_mJ_per_K2_per_mol_of_atoms": 0.85, "density_g_per_cm3": 8.16, "volume_Å3_per_atom": 17.95, "magnetic_order": "none", "formation_energy_with_spin_orbit_eV_per_atom": -1.128, "band_gap_with_spin_orbit_eV": 0.0, "states_at_fermi_level_with_spin_orbit_per_eV_per_atom": 0.36, "dimensions_of_bonding": 3, "is_polar": true, "nearest_neighbours_Å": {"Rh–Si": 2.44, "Ir–Si": 2.47, "Y–Si": 2.94}, "neighbours": {"Y1": "6 Si at 2.94 to 3.37 Å, 4 Ir (2 at 2.98 and 2 at 3.30 Å), 2 Rh at 2.99 and 3.05 Å and 4 Y (2 at 3.51 and 2 at 3.56 Å)", "Y2": "5 Si (2 at 2.96 and 3 at 3.02 Å), 4 Rh (2 at 2.97 and 2 at 3.32 Å), 2 Ir at 2.99 and 3.04 Å and 4 Y (2 at 3.51 and 2 at 3.55 Å) [1 more Si at 3.40 Å]", "Rh": "4 Si (1 at 2.44, 2 at 2.51 and 1 at 2.64 Å), 6 Y at 2.97 to 3.32 Å and 2 Ir at 3.15 Å", "Ir": "4 Si (1 at 2.47, 2 at 2.48 and 1 at 2.60 Å), 6 Y at 2.98 to 3.30 Å and 2 Rh at 3.15 Å", "Si1": "2 Rh at 2.44 and 2.64 Å, 2 Ir at 2.48 Å and 5 Y (2 at 2.96, 1 at 2.98 and 2 at 3.02 Å) [1 more Y at 3.37 Å]", "Si2": "2 Ir at 2.47 and 2.60 Å, 2 Rh at 2.51 Å and 5 Y (2 at 2.94, 2 at 3.01 and 1 at 3.02 Å) [1 more Y at 3.40 Å]"}, "shortest_distances_of_other_pairs_Å": {"Si–Si": 3.82}, "lowest_mixture_of_other_formulas": [{"formula": "YIrSi", "space_group": "Pnma", "share_of_atoms": 0.5, "formation_energy_eV_per_atom": -1.143, "structure_is_from": "the Materials Project"}, {"formula": "YRhSi", "space_group": "Pnma", "share_of_atoms": 0.5, "formation_energy_eV_per_atom": -1.111, "structure_is_from": "the Materials Project"}], "energy_above_that_mixture_meV_per_atom": -4}, "notes_on_the_results": {"notes": ["The relaxed crystal is itself among the listed phases, one built by analogy with a form of Ce₂RhIrGe₂.", "No lower state came from starting with parallel or opposed spins."]}, "run_times": {"relaxation_and_ground_state": ["The learned potential PET-MAD, first guess at the structure, which DFT may not use (12 atoms): 16 s on 4 vCPUs (AMD EPYC).", "r²SCAN single point, 7 runs (12 atoms): from 15 s (160 k-points, light settings) to 40 s (400 k-points) on 4 vCPUs (AMD EPYC), summing to 3.1 min.", "r²SCAN single point, 5 runs (spin-polarised, light settings): from 12 s (12 atoms, 160 k-points) to 23 s (24 atoms, 96 k-points) on 16 vCPUs (AMD EPYC), summing to 99 s.", "r²SCAN relaxation (12 atoms, 200 k-points, 6 steps): 17 s on 16 vCPUs (AMD EPYC).", "r²SCAN single point with band energies (12 atoms, 224 k-points, bands at 198 k-points): 23 s on 16 vCPUs (AMD EPYC).", "r²SCAN single point with density of states (12 atoms, 108 k-points, 864-point k-mesh for the density of states): 18 s on 16 vCPUs (AMD EPYC).", "r²SCAN+SOC single point with density of states (12 atoms, 108 k-points, 864-point k-mesh for the density of states): 54 s on 16 vCPUs (AMD EPYC).", "Together these used 70 vCPU-minutes."]}}